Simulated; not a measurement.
{"formula": "AgCuF4", "space_group": "P2_1/c", "property": "electric field gradients and quadrupole couplings", "method": {"name": "r²SCAN+U (U = 3 eV on Cu)", "program": "dft", "known_error": "In our tests on 74 crystals, none a known magnet or with a U, 83 quadrupole couplings lay typically 10% from the measured ones, but small ones can be far off, and in four salts with nearly degenerate d orbitals Fe's Mössbauer splittings were mostly 1.6 to 3 times too large."}, "notes": ["The gradients are for atoms at rest. Vzz is the tensor's principal value of largest size. A coupling is the size of eQVzz/h, for the isotope's tabulated quadrupole moment Q (Stone, IAEA, INDC(NDS)-0833, 2021). A site's number counts its element's sites in the structure's order.", "The gradients are those of the magnetic state, whose order, uneven filling of the orbitals or slight distortion can give a site a gradient or an asymmetry that the structure's symmetry forbids. Where it makes a site's atoms differ, the largest is given. An NQR line leaves out the hyperfine field of that order, which would split it.", "The remaining notes are on the crystal's structure and ground state.", "r²SCAN+U can choose the wrong magnetic order, or give one to a crystal that really has none.", "Where Cu is beyond divalent, the gap and the moments can be false: r²SCAN with a U gave both to LaCuO₃, whose films are paramagnetic metals (Wang et al., arXiv:2504.07369, 2025)."], "caution": "The crystal's structure or ground state is in some doubt; see the notes after the results.", "structure": {"cell": {"a": 5.592, "b": 5.118, "c": 5.846, "beta": 108.72}, "sites": [["Ag", "2a", 0, 0, 0], ["Cu", "2d", 0.5, 0, 0.5], ["F", "4e", 0.1867, 0.1768, 0.4272], ["F", "4e", 0.3489, 0.6852, 0.7029]], "relaxed_in": "r²SCAN+U (U = 3 eV on Cu)", "starting_structure": "a calculated one, made by putting other elements into a structure from the Materials Project or the Crystallography Open Database and relaxing it with the learned potential PET-OMat"}, "values": {"sites": {"Ag": {"Vzz_1e21_V_per_m2": -14.4, "asymmetry": 0.24}, "Cu": {"Vzz_1e21_V_per_m2": -22.7, "asymmetry": 0.07, "Vzz_axis": "at 90° to its shortest bond (to F)", "isotope": "63Cu", "quadrupole_coupling_size_MHz": 121, "highest_NQR_line_MHz": 60.4}, "F1": {"Vzz_1e21_V_per_m2": 14.8, "asymmetry": 0.35}, "F2": {"Vzz_1e21_V_per_m2": -9.98, "asymmetry": 0.5}}}, "ground_state": {"method": "r²SCAN+U", "program": "dft", "energy_above_hull_meV_per_atom": 18, "magnetic_order": "antiferromagnetic"}, "notes_on_the_results": {"notes": ["Among the atoms of Cu, Vzz lies along 2 different directions.", "By Löwdin's projections, Cu's d orbitals hold 9.15 electrons, and dxy + dx²−y² − (dxz + dyz)/2 − dz² is −0.76, with z along the axis of Vzz. These counts move charge from anions to cations, so they compare only between sites with like neighbours, and to about 0.03 electron. A positive imbalance makes Vzz more positive, but uneven p orbitals, which aren't counted, often outweigh it.", "The remaining notes are on the crystal's structure and ground state.", "The electrons with a U may settle in several states, and this is the lowest that a search found in this cell.", "The crystal has moments on Ag, which has no U, and in our tests on such compounds the gap in r²SCAN+U was typically a third of HSE06's."]}, "run_times": {"this_property": ["r²SCAN+U single point with electric field gradients (24 atoms, 120 k-points, spin-polarised): 44 s on 16 vCPUs (AMD EPYC).", "r²SCAN+U single point (24 atoms, 120 k-points, spin-polarised): 56 s on 16 vCPUs (AMD EPYC).", "Together these used 27 vCPU-minutes."]}}